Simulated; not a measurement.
{"formula": "Mg6MnRh5", "space_group": "Cmmm", "property": "plasma frequency and Fermi velocity", "method": {"name": "r²SCAN", "program": "The DFT code and BoltzTraP2 26.3.1", "known_error": "In our tests on 28 metals, its plasma frequencies missed the measured ones by 13% in the median and were mostly too high, most of all in the magnets Fe and FeSn, at 1.7 and 2.6 times the measured."}, "notes": ["BoltzTraP2 interpolated the bands from 13269 irreducible k-points. The sums over the Fermi surface are at 300 K, without spin–orbit coupling. The plasma frequency is Drude's, unscreened. All electrons are taken to have one mean free path λ, which isn't calculated. Correlations that make electrons heavier are left out.", "These are the figures of the magnetic order that is given, and can change much with that order.", "The remaining notes are on the crystal's structure and ground state.", "r²SCAN can give a metal moments that are too large, or that the real one lacks, and can choose the wrong order."], "structure": {"cell": {"a": 4.385, "b": 13.251, "c": 6.259}, "sites": [["Mg", "4k", 0, 0, 0.2676], ["Mg", "8n", 0, 0.3262, 0.2556], ["Mn", "2b", 0.5, 0, 0], ["Rh", "2c", 0.5, 0, 0.5], ["Rh", "4i", 0, 0.1551, 0], ["Rh", "4j", 0, 0.1642, 0.5]], "relaxed_in": "r²SCAN", "starting_structure": "a calculated one from the Alexandria database"}, "values": {"plasma_frequency_eV": 4.07, "rms_fermi_velocity_1e5_m_per_s": 5.33, "resistivity_times_mean_free_path_1e-16_ohm_m2": 16.9, "lowest_plasma_frequency_eV": 3.78, "highest_plasma_frequency_eV": 4.56, "resistivity_times_mean_free_path_along_best_axis_1e-16_ohm_m2": 13.4, "resistivity_times_mean_free_path_along_worst_axis_1e-16_ohm_m2": 19.5}, "ground_state": {"method": "r²SCAN", "program": "dft", "energy_above_hull_meV_per_atom": 13, "magnetic_order": "antiferromagnetic"}, "notes_on_the_results": {"notes": ["The plasma frequency is 4.56 eV along a, 3.83 along c and 3.78 along b, with a root mean square of 4.07. On their own k-mesh, these sums have 0.34 states per eV and atom at the Fermi level.", "The resistivity times λ is 13.4 × 10⁻¹⁶ Ω m² along a, 19.4 along b and 19.5 along c, with a harmonic mean of 16.9."]}, "run_times": {"this_property": ["r²SCAN single point with band energies, 76 runs (24 atoms, 288 k-points, spin-polarised): from 48 s (bands at 44 k-points) to 5.0 min (bands at 231 k-points) on 16 vCPUs, summing to 2.7 h.", "BoltzTraP2, band interpolation and Boltzmann transport, 5 runs (24 atoms, 22 bands): from 3 s (44 irreducible k-points) to 25 s (1,701 irreducible k-points) on 4 vCPUs (AMD EPYC), summing to 52 s.", "BoltzTraP2, band interpolation and Boltzmann transport, 2 runs (24 atoms, 22 bands): 91 s (5,040 irreducible k-points) and 9.8 min (13,269 irreducible k-points) on 32 vCPUs.", "Together these used 49 vCPU-hours."]}}